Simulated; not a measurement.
{"formula": "MgCdPu2O8", "space_group": "Cmmm", "property": "refractive index and optical absorption", "method": {"name": "r²SCAN by independent particles, moved to HSE06's gap, without excitons, local fields, phonons or spin–orbit coupling", "program": "dft", "known_error": "We have no test on magnets, and in our tests on 54 other crystals with direct gaps over 1.2 eV, it missed the refractive index measured below the gap by 3% on average."}, "notes": ["Spin–orbit coupling, which is left out, splits a partly filled f shell, and may change the gap and this spectrum markedly.", "The onsets share the error of HSE06's gap. We have no test on such magnets, and in our tests on four magnetic dioxides of actinides HSE06 missed the measured gap by 0.3 eV on average.", "The remaining notes are on the crystal's structure and ground state.", "A partly filled 5f shell has several states in r²SCAN, and a calculation can end in one that is up to 0.1 eV per atom above the lowest, with another gap and another ranking of the magnetic orders.", "r²SCAN puts the filled 5f levels of plutonium too high and the empty ones too low, so the real gap may be much wider than r²SCAN's, as it was by 1.5 to 2 eV in our tests of three dioxides.", "r²SCAN can choose the wrong magnetic order, or give one to a crystal that really has none."], "caution": "Some of these results are doubtful; see the notes after them.", "values": {"refractive_index_at_long_wavelengths": 2.45, "electronic_permittivity": 6.01, "refractive_index_at_589_nm": 2.99, "refractive_index_at_589_nm_by_polarisation": {"along a": 2.42, "along b": 2.06, "along c": 4.09}, "birefringence_at_long_wavelengths": 0.956, "birefringence_at_589_nm": 2.032, "abbe_number": null, "onset_of_direct_absorption_at_1_per_μm_eV": 2.44, "onset_above_band_gap_eV": 0.02, "onset_of_direct_absorption_at_10_per_μm_eV": 2.44, "direct_absorption_at_589_nm_per_μm": 0, "efficiency_of_an_ideal_solar_cell_0.5_μm_thick_by_direct_absorption_percent": 13.6}, "structure": {"cell": {"a": 6.617, "b": 6.833, "c": 6.943}, "sites": [["Mg", "2a", 0, 0, 0], ["Cd", "2d", 0, 0, 0.5], ["Pu", "4l", 0, 0.5, 0.2448], ["O", "4i", 0, 0.3057, 0], ["O", "4j", 0, 0.3163, 0.5], ["O", "8o", 0.2124, 0, 0.2344]], "relaxed_in": "r²SCAN", "starting_structure": "a calculated one from the Alexandria database"}, "ground_state": {"method": "r²SCAN", "program": "dft", "energy_above_hull_meV_per_atom": 13, "magnetic_order": "antiferromagnetic"}, "notes_on_the_results": {"notes": ["Every transition is moved up by 1.76 eV, which makes the least direct gap 2.44 eV, as in HSE06. The band gap in HSE06 is 2.42 eV, and without phonons nothing is absorbed between the two.", "The transition across r²SCAN's least direct gap is weak: its Kane energy 2|p|²/m is 0.35 eV, as a mean over polarisations (0.00 along a, 0.00 along b and 1.1 along c). No transition at that point up to 3.0 eV higher has a mean Kane energy of 1 eV. But absorption is strong just above that gap, so the transition across the least direct gap doesn't describe the edge.", "Some polarisation reaches 1 per μm at 2.44 eV, and at 3.34 eV all of them do, a spread of 0.90 eV. By axis, it is first reached at 2.94 eV along a, 2.96 eV along b and 2.44 eV along c.", "Up to 9 eV, the mean ε₂, smoothed by 0.1 eV, has peaks of 12 at 2.5 eV, 2.5 at 3.3 eV and 5.3 at 7.4 eV.", "The mean index rises by 0.1685 from 656 to 486 nm, for an Abbe number of 11.9, which doesn't count, since the crystal absorbs at or near those wavelengths.", "Sunlight (AM1.5G) offers 7.3 mA/cm² above the band gap of 2.42 eV, of which a film 500 nm thick on a mirror, with no reflection at its front, absorbs 7.0. With only the radiative loss of a perfect absorber with that gap, a film's efficiency would be 13.6%. That is as uncertain as the absorption near the edge.", "The shift exceeds the gap that it corrects, so the strength of the absorption near the edge is uncertain. Where that absorption is strong, the index is uncertain too, even at long wavelengths. In a magnet one shift for all transitions is crude, and those within an ion's own shell, which colour many such crystals, are missing. Its magnetic order, with its orbitals, has less symmetry than the given structure, and so adds to any difference between polarisations. Domains, or warmth, would average that part out. With Pu, spin–orbit coupling could lower the edge by anything from almost nothing to about 1.2 eV, and no value from this spectrum is corrected for that. If p, d or f levels of Pu form a band edge, spin–orbit coupling mixes them, which can brighten a weak or forbidden transition, though not one that parity forbids, and can shrink the spread between polarisations. r²SCAN misplaces the f levels of Pu, so the transitions from or to them are unreliable.", "The order of its spins splits polarisations that the given structure makes alike, so the spread of the onsets is unsure, and the birefringence may owe something to that order.", "The remaining notes are on the crystal's structure and ground state.", "The ground state's moments on plutonium are the spins alone, without the orbital moments that spin–orbit coupling brings. The real moments on plutonium, and their order, may be quite different, or they may vanish.", "In its magnetic order, a distortion strains the crystal by up to 0.5% and shifts atoms by up to 0.05 Å, which is averaged out in the structure that is given."]}, "run_times": {"this_property": ["HSE06 single point with band energies, 2 runs (24 atoms, 30 k-points, bands at 8 k-points, spin-polarised): 10 to 13 min each on 16 vCPUs (AMD EPYC).", "PBEsol+U single point, 2 runs (24 atoms, 12 k-points, spin-polarised): 19 s to 3.4 min each on 4 vCPUs.", "PBEsol+U search for the lowest filling of the orbitals (24 atoms, 12 k-points, spin-polarised, light settings): 4.4 min on 4 vCPUs (AMD EPYC).", "r²SCAN single point with independent-particle optics, 2 runs (24 atoms, 120 k-points, spin-polarised): 37 s (1 k-point for the optics, 79 empty bands) and 26 min (117 empty bands, k·p interpolation between the k-points) on 16 vCPUs (AMD EPYC).", "Together these used 14 vCPU-hours."]}}